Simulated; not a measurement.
{"formula": "BaSrNi2", "space_group": "Amm2", "property": "Bader charges", "method": {"name": "r²SCAN, with Bader's analysis of the density", "program": "our DFT code", "known_error": "In our tests on over 100 crystals, our DFT code's and VASP's mean charges of an element differed by 0.01 e in the median, and by about 0.3 e at most, in perchlorates, where our DFT code's match a calculation with all the electrons."}, "notes": ["A Bader charge is not an oxidation state: in a salt it's usually smaller, and in an alloy it also counts how the atoms share the space.", "Our own script averages the atoms' charges, and gives any maximum of the density on a bond between two like atoms of a non-metal or metalloid to those atoms.", "Electrons between the atoms, as in an electride, count as an atom's unless the density has a maximum there."], "caution": "The crystal's structure or ground state is in some doubt; see the notes after the results.", "values": {"mean_charges_e": {"Ba": 0.98, "Sr": 1.19, "Ni": -1.09}, "mean_basin_volumes_Å3": {"Ba": 31.9, "Sr": 23.6, "Ni": 27.7}}, "structure": {"cell": {"a": 4.25, "b": 4.517, "c": 11.561}, "sites": [["Ba", "2a", 0, 0, 0], ["Sr", "2b", 0.5, 0, 0.2762], ["Ni", "2a", 0, 0, 0.6829], ["Ni", "2b", 0.5, 0, 0.6099]], "relaxed_in": "r²SCAN", "starting_structure": "a calculated one from the Alexandria database"}, "ground_state": {"method": "r²SCAN", "program": "our DFT code", "energy_above_hull_meV_per_atom": 108, "magnetic_order": "antiferromagnetic", "kind_of_order_is_decided_in_this_method": false}, "notes_on_the_results": {"notes": ["The remaining notes are on the crystal's structure and ground state.", "The magnetic order is undecided, since the lowest states are too close to rank with confidence. Only some starts reach its moments, and DFT often gives such a metal moments that the real one lacks, so this one's may not be real."]}, "run_times": {"this_property": ["Our DFT code, r²SCAN single point with Bader charges (8 atoms, 972 k-points, spin-polarised): 2.1 min on 16 vCPUs (AMD EPYC)."]}}